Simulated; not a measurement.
{"formula": "Mg2In2Bi", "space_group": "P4/mbm", "property": "orbital make-up of the electronic states", "method": {"name": "r²SCAN+rVV10, with Löwdin's projections of the states", "program": "our DFT code", "known_error": "In our tests on 61 crystals, our DFT code and VASP agreed within 0.05 eV on a centre and 1 point on a share nine times in ten, but another choice of orbitals often changes a share by 10 to 60% of itself, and typically moves a centre by 0.1 eV, or by 0.3 for an early metal's d and 0.7 for a metal's p."}, "notes": ["Our DFT code projects the states on free atoms' orbitals, made orthogonal by Löwdin's method, and our own script averages over energy, so counts and shares are approximate.", "A shell's centre is the mean energy of the middle 80% of its filled states, over all its element's atoms, and its marks are the means around their 10% and 90% points. Its count includes its share of the bonds, so a formally empty shell has one too.", "Energies are from the Fermi level, and states are counted down to −17 eV. A shell may have gaps between its marks, so its centre is a mean and needn't be a level. Weight in a distant band can pull a mark far out, and the centre too.", "Densities of states are of both spins, and are converged to about 5%, except beside narrow peaks and in dips. Those at the Fermi level are averaged over about 0.1 eV, so beside a steep edge they take in its tail.", "The rest of the states lies in shells that aren't named, such as most elements' outer s, or in no orbital, as between the atoms. Most metals' empty p shells aren't projected on, so their neighbours' counts and shares take in part of that weight.", "These states are calculated without spin–orbit coupling, which would split Bi 6p and In 5p."], "values": {"filled_shells": {"In 5s": {"electrons_per_atom": 1.4, "centre_eV": -5.45, "lower_mark_eV": -8.3, "upper_mark_eV": -1.3}, "In 5p": {"electrons_per_atom": 2.6, "centre_eV": -3.08, "lower_mark_eV": -7.4, "upper_mark_eV": -0.7}, "Bi 6s": {"electrons_per_atom": 1.9, "centre_eV": -10.81, "lower_mark_eV": -12.2, "upper_mark_eV": -5.0}, "Bi 6p": {"electrons_per_atom": 3.4, "centre_eV": -2.71, "lower_mark_eV": -6.1, "upper_mark_eV": -0.5}}, "states_at_the_fermi_level_per_eV_per_atom": 0.37, "mean_states_per_eV_per_atom_in_ranges_from_the_fermi_level": {"−1.5 to 0 eV": 0.41, "−0.3 to 0 eV": 0.38, "0 to 0.3 eV": 0.37, "0 to 1.5 eV": 0.44}, "shares_at_the_fermi_level_percent": {"In 5p": 41, "Bi 6p": 29, "In 5s": 12, "Bi 6s": 2, "the rest": 16}, "states_at_the_fermi_level_per_eV_per_atom_of_its_element": {"In 5s": 0.11, "In 5p": 0.38, "Bi 6s": 0.03, "Bi 6p": 0.53}}, "structure": {"cell": {"a": 8.751, "c": 3.244}, "sites": [["Mg", "4g", 0.1766, 0.6766, 0], ["In", "4h", 0.3768, 0.8768, 0.5], ["Bi", "2b", 0, 0, 0.5]], "relaxed_in": "r²SCAN+rVV10", "starting_structure": "a calculated one from the Alexandria database"}, "ground_state": {"method": "r²SCAN+rVV10", "program": "our DFT code", "energy_above_hull_meV_per_atom": 144, "magnetic_order": "none"}, "notes_on_the_results": {"notes": ["Within 1.5 eV of the Fermi level the density of states, per eV and atom and averaged over about 0.1 eV, is highest (0.54) at +1.20 eV. Within 1.5 eV of the Fermi level it is lowest (0.36) at −0.05 eV."]}, "run_times": {"this_property": ["Our DFT code, r²SCAN+rVV10 single point with density of states (10 atoms, 176 k-points, 1,280-point k-mesh for the density of states): 27 s on 16 vCPUs (Intel Xeon)."]}}